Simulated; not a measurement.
{"molecule": "MoCpCl(CO)", "what": "How carbonylchloro(cyclopentadienyl)molybdenum ionises, takes up an electron and breaks into ions, in the gas", "formula": "C6H5ClMoO", "ligands": {"Cp": "cyclopentadienyl", "CO": "carbonyl"}, "about": "Each species is calculated as one molecule in vacuum, in its lowest form found. Molecules are chosen to fill series, and some have never been made.", "series": ["The ions of MCpCl(CO), in the gas", "The ions of MoCp(CO)X, in the gas", "The ions of MoCpCl(CO)ₙ, in the gas", "Ions by the loss of Cp from MCpCl(CO), in the gas", "Ions by the loss of Cp from MoCp(CO)X, in the gas", "Ions by the loss of Cp from MoCpCl(CO)ₙ, in the gas", "Ions by the loss of Cl from MCpCl(CO), in the gas", "Ions by the loss of X from MoCp(CO)X, in the gas", "Ions by the loss of Cl from MoCpCl(CO)ₙ, in the gas", "Ions by the loss of CO from MCpCl(CO), in the gas", "Ions by the loss of CO from MoCp(CO)X, in the gas", "Ions by the loss of CO from MoCpCl(CO)ₙ, in the gas"], "method": {"program": "PySCF 2.15.1, with density fitting. Our own code converges most of its orbitals, by direct minimisation, moves the atoms, and does some of its sums in a faster order.", "structures": "Relaxed in ωB97X-D3(BJ) and def2-TZVP (def2-SVP on C and H past 12 atoms), with core potentials beyond Kr, and with diffuse s and p functions for an anion. Differences of its forces gave the harmonic vibrations. Hirshfeld's charges and spins rest on spherical, spin-restricted Hartree–Fock atoms in their ground configurations, with fractional fillings.", "search": "A neutral's shapes, conformers and spins were searched with the learned potential OrbMol-v2, and then with DFT. Each ion was relaxed in its likely spins, first in def2-SVP, from the neutral's structure, from forms that the potential proposed and, with up to 8 atoms, from stretched and bent ones. It's the lowest form that any start reached, even if its bonds changed. Other isomers weren't searched for, and may lie lower.", "energies": "Differences of single points on those structures, with all electrons and scalar relativity (X2C), in x2c-TZVPPall with diffuse s, p and d functions (on H, x2c-TZVPall with a diffuse s). Each electronic state is the lowest found in ωB97X-D3(BJ), and the other methods start from it. Open shells are unrestricted, and so is a singlet where that was found to lower it. The main method is ωB97M-V, whose VV10 term is added after convergence, and B2GP-PLYP is a double hybrid. Each species has the spin that is lowest in ωB97M-V, unless all three other functionals put another lower. PBE0, and r²SCAN more so, tend to spread a hole or an extra electron too widely, which makes such ions too stable. An anion counts only if it holds its electron, in ωB97M-V and at its own structure, since the energy of one that doesn't depends on the basis.", "CCSD(T)": "On BHandHLYP's determinant of the same state, in x2c-QZVPPall with diffuse s to f functions (on H, x2c-TZVPPall with diffuse s and p). The empty orbitals are cut to the natural ones with fillings over about 10⁻⁴, and MP2 adds the rest. The valence is correlated, with the outer core of groups 1 to 12 and the filled d shell of groups 13 and 14. It isn't extrapolated to a complete basis.", "shared_terms": "Every method's value includes the same spin–orbit shift, from two-component X2C with Boettger's screening, in a split-valence basis, with 30% exact and 70% non-collinear Slater exchange, whose spin part is scaled where a transition metal's spin would otherwise change. In tests that scaling itself lowered a state by up to 0.14 eV (2% of an ionisation energy), and which states had it isn't recorded. The shift can also miss much of a degenerate level's lowering, which matters most in small radicals of heavy metals. Adiabatic values and thresholds are for 0 K, with the same unscaled zero-point energies. Vertical ones have none. An affinity is positive where the anion lies below the neutral.", "neutrals_whose_search_was_refined_in_PBE0-D3(BJ)_in_dft": ["Cp", "CO"]}, "checks_against_measurements": ["On 24 measured vertical ionisation energies of transition metals' compounds (d⁰ and d¹⁰ halides and oxides, metallocenes and two carbonyls), ωB97M-V is off by a mean of 0.22 eV (2.3%), which passes the limit of 5% that was set beforehand, as do its trends. It had no case like this one, so this counts as unchecked.", "On 23 measured adiabatic ionisation energies of transition metals' compounds (small oxides, carbonyls, Cp compounds and three monofluorides), ωB97M-V is off by a mean of 0.22 eV (2.9%), which passes the limit of 5% that was set beforehand, as do its trends. It had no case like this one, so this counts as unchecked.", "On 36 measured adiabatic electron affinities of transition metals' compounds (mostly oxides and carbonyls, with only two halides), ωB97M-V is off by a mean of 0.20 eV (9.8%), which passes the limit of 12% that was set beforehand, as do its trends. It had no case like this one, so this counts as unchecked.", "On 14 measured vertical detachment energies (two thirds of them of metal halides' closed-shell anions), ωB97M-V is off by a mean of 0.13 eV (2.7%), but that is too few to judge. It gave no value for 1 more. Its mean signed error is -2.0%, and its largest is 0.22 eV. Its differences between related molecules are 17% off, and 5 of the 5 that are clearly not zero have the right sign. The other methods' mean errors are PBE0-D3(BJ) 11.1% on 14, r²SCAN-D4 15.0% on 14, B2GP-PLYP-D3(BJ) 5.4% on 14, CCSD(T) 1.2% on 14.", "On 16 measured thresholds of dissociative ionisation (of halomethanes, three hydrides and three carbonyls), ωB97M-V is off by a mean of 0.25 eV (2.1%), which passes the limit of 3% that was set beforehand, as do its trends. It had no case like this one, so this counts as unchecked.", "Vertical affinities and the other thresholds have no check of their own."], "check_of_the_search": "120 of these molecules, of up to 25 atoms, were drawn at random and calculated again from other starts, with twice the search. Of 63 main-group ones, 59 kept their ionisation energies and adiabatic affinity within 0.05 eV (about 0.5% of an ionisation energy), and in 1 a value changed by over 0.2 eV or only one search found the ion. Of 57 with a transition metal, 54 kept their ionisation energies and adiabatic affinity within 0.05 eV (about 0.5% of an ionisation energy), and in none a value changed by over 0.2 eV or only one search found the ion.", "check_in_a_second_code": "Psi4 1.11 repeated ωB97M-V's single points for 56 small molecules drawn at random, from its own first guess and with no search for the electronic state. Of 99 adiabatic ionisation energies and affinities, 88 agree within 0.02 eV (about 0.2% of an ionisation energy, or 1% of an affinity), and 9 differ by over 0.1 eV. In 8 of those Psi4's total energies are the higher, as they would be if it stopped in a higher state. The median difference is 0.3 meV. ", "doubts": ["Some of these results are doubtful; see the notes after them."], "ionisation": {"vertical_ionisation_energy": {"eV": {"ωB97M-V": 7.33, "PBE0-D3(BJ)": 7.4, "r²SCAN-D4": 7.38, "B2GP-PLYP-D3(BJ)": 7.32, "CCSD(T)": 7.34}, "agreement": "They agree on its sign, and span 0.08 eV (1% of ωB97M-V's).", "of_which_eV": {"spin–orbit": -0.01}}, "adiabatic_ionisation_energy": {"eV": {"ωB97M-V": 6.9, "PBE0-D3(BJ)": 6.94, "r²SCAN-D4": 6.97, "B2GP-PLYP-D3(BJ)": 6.85, "CCSD(T)": 6.89}, "agreement": "They agree on its sign, and span 0.12 eV (2% of ωB97M-V's).", "of_which_eV": {"zero-point": 0.03, "spin–orbit": 0.0}}, "the_ion's_relaxation_from_the_neutral's_structure_in_ωB97M-V_eV": -0.48, "the_orbital_that_is_emptied_in_ωB97M-V": {"percent_on": {"Mo 4d": 58, "C 2p": 16, "Cl 3p": 12, "O 2p": 6}, "rms_radius_Å": 1.8, "without_that_electron_it_is_a": "doublet"}}, "attachment": {"vertical_electron_affinity": {"eV": {"ωB97M-V": 1.23, "PBE0-D3(BJ)": 1.23, "r²SCAN-D4": 1.2, "B2GP-PLYP-D3(BJ)": 1.42}, "agreement": "They agree on its sign, and span 0.22 eV (18% of ωB97M-V's).", "no_value": {"CCSD(T)": "Its run crashed, or ran out of time or memory."}, "of_which_eV": {"spin–orbit": 0.0}}, "adiabatic_electron_affinity": {"eV": {"ωB97M-V": 1.47, "PBE0-D3(BJ)": 1.49, "r²SCAN-D4": 1.49, "B2GP-PLYP-D3(BJ)": 1.73, "CCSD(T)": 1.63}, "agreement": "They agree on its sign, and span 0.26 eV (18% of ωB97M-V's).", "of_which_eV": {"zero-point": 0.0, "spin–orbit": 0.0}}, "anion's_vertical_detachment_energy": {"eV": {"ωB97M-V": 1.84, "PBE0-D3(BJ)": 1.82, "r²SCAN-D4": 1.78, "B2GP-PLYP-D3(BJ)": 2.03, "CCSD(T)": 1.98}, "agreement": "They agree on its sign, and span 0.25 eV (14% of ωB97M-V's).", "of_which_eV": {"spin–orbit": 0.0}}, "the_ion's_relaxation_from_the_neutral's_structure_in_ωB97M-V_eV": -0.25, "the_extra_electron's_orbital_in_the_relaxed_anion_in_ωB97M-V": {"percent_on": {"Mo 4d": 62, "C 2p": 14, "O 2p": 12, "Cl 3p": 7}, "rms_radius_Å": 1.8, "without_that_electron_it_is_a": "triplet"}}, "breaking": {"a_threshold_is": "The least energy that an electron has to bring, for two parts at rest in their lowest forms. An ion can appear later than that, since no barrier or rate of breaking is calculated, and attachment happens only at the molecule's resonances, which aren't calculated either. A negative threshold means that the step gives out energy. To break a bond into neutrals or an ion pair, an electron usually has to excite the molecule first, which can take several eV more than the energy given. Only the breaks that are listed were calculated, and another, such as one within a ligand or the loss of H2 or HX, may need less.", "breaks": [{"parts": [{"species": "MoCl(CO)", "name": "carbonylchloromolybdenum", "spins": {"MoCl(CO)": "sextet", "MoCl(CO)⁺": "quintet", "MoCl(CO)⁻": "quintet"}, "in_ωB97M-V_eV": {"adiabatic ionisation energy": 7.93, "adiabatic electron affinity": 1.29}}, {"species": "Cp", "name": "cyclopentadienyl radical", "spins": {"Cp": "doublet", "Cp⁺": "triplet", "Cp⁻": "singlet"}, "in_ωB97M-V_eV": {"adiabatic ionisation energy": 8.32, "adiabatic electron affinity": 1.78}}], "thresholds": [{"bond dissociation energy at 0 K": "MoCpCl(CO) → MoCl(CO) + Cp", "eV": {"ωB97M-V": 3.76, "PBE0-D3(BJ)": 3.72, "r²SCAN-D4": 3.68, "B2GP-PLYP-D3(BJ)": 4.11, "CCSD(T)": 3.97}, "agreement": "They agree on its sign, and span 0.43 eV (11% of ωB97M-V's).", "of_which_eV": {"zero-point": -0.19, "spin–orbit": 0.0}}, {"dissociative ionisation": "e⁻ + MoCpCl(CO) → MoCl(CO)⁺ + Cp + 2 e⁻", "eV": {"ωB97M-V": 11.69, "PBE0-D3(BJ)": 11.8, "r²SCAN-D4": 11.84, "B2GP-PLYP-D3(BJ)": 12.08, "CCSD(T)": 12.02}, "agreement": "They agree on its sign, and span 0.39 eV (3% of ωB97M-V's).", "of_which_eV": {"zero-point": -0.19, "spin–orbit": 0.0}, "dissociation_energy_of_MoCpCl(CO)⁺_into_these_in_ωB97M-V_eV": 4.8}, {"dissociative ionisation": "e⁻ + MoCpCl(CO) → MoCl(CO) + Cp⁺ + 2 e⁻", "eV": {"ωB97M-V": 12.08, "PBE0-D3(BJ)": 11.96, "r²SCAN-D4": 11.88, "B2GP-PLYP-D3(BJ)": 12.29, "CCSD(T)": 12.36}, "agreement": "They agree on its sign, and span 0.48 eV (4% of ωB97M-V's).", "of_which_eV": {"zero-point": -0.12, "spin–orbit": 0.0}, "dissociation_energy_of_MoCpCl(CO)⁺_into_these_in_ωB97M-V_eV": 5.18}, {"dissociative attachment": "e⁻ + MoCpCl(CO) → MoCl(CO)⁻ + Cp", "eV": {"ωB97M-V": 2.47, "PBE0-D3(BJ)": 2.28, "r²SCAN-D4": 2.2, "B2GP-PLYP-D3(BJ)": 2.8, "CCSD(T)": 2.5}, "agreement": "They agree on its sign, and span 0.60 eV (24% of ωB97M-V's).", "of_which_eV": {"zero-point": -0.21, "spin–orbit": 0.0}, "dissociation_energy_of_MoCpCl(CO)⁻_into_these_in_ωB97M-V_eV": 3.94}, {"dissociative attachment": "e⁻ + MoCpCl(CO) → MoCl(CO) + Cp⁻", "eV": {"ωB97M-V": 1.98, "PBE0-D3(BJ)": 1.99, "r²SCAN-D4": 1.99, "B2GP-PLYP-D3(BJ)": 2.27, "CCSD(T)": 2.15}, "agreement": "They agree on its sign, and span 0.29 eV (15% of ωB97M-V's).", "of_which_eV": {"zero-point": -0.19, "spin–orbit": 0.0}, "dissociation_energy_of_MoCpCl(CO)⁻_into_these_in_ωB97M-V_eV": 3.45}, {"ion pair": "e⁻ + MoCpCl(CO) → MoCl(CO)⁺ + Cp⁻ + e⁻", "eV": {"ωB97M-V": 9.91, "PBE0-D3(BJ)": 10.06, "r²SCAN-D4": 10.16, "B2GP-PLYP-D3(BJ)": 10.24, "CCSD(T)": 10.21}, "agreement": "They agree on its sign, and span 0.33 eV (3% of ωB97M-V's).", "of_which_eV": {"zero-point": -0.19, "spin–orbit": 0.0}}]}, {"parts": [{"species": "MoCp(CO)", "name": "carbonyl(cyclopentadienyl)molybdenum", "spins": {"MoCp(CO)": "doublet", "MoCp(CO)⁺": "triplet", "MoCp(CO)⁻": "quintet"}, "in_ωB97M-V_eV": {"adiabatic ionisation energy": 6.35, "adiabatic electron affinity": 0.77}}, {"species": "Cl", "name": "chlorine atom", "spins": {"Cl": "doublet", "Cl⁺": "triplet", "Cl⁻": "singlet"}, "in_ωB97M-V_eV": {"adiabatic ionisation energy": 12.99, "adiabatic electron affinity": 3.59}}], "thresholds": [{"bond dissociation energy at 0 K": "MoCpCl(CO) → MoCp(CO) + Cl", "eV": {"ωB97M-V": 4.53, "PBE0-D3(BJ)": 4.49, "r²SCAN-D4": 4.64, "B2GP-PLYP-D3(BJ)": 4.42, "CCSD(T)": 4.46}, "agreement": "They agree on its sign, and span 0.22 eV (5% of ωB97M-V's).", "of_which_eV": {"zero-point": -0.04, "spin–orbit": -0.05}}, {"dissociative ionisation": "e⁻ + MoCpCl(CO) → MoCp(CO)⁺ + Cl + 2 e⁻", "eV": {"ωB97M-V": 10.89, "PBE0-D3(BJ)": 10.9, "r²SCAN-D4": 11.09, "B2GP-PLYP-D3(BJ)": 10.91, "CCSD(T)": 10.96}, "agreement": "They agree on its sign, and span 0.20 eV (2% of ωB97M-V's).", "of_which_eV": {"zero-point": -0.03, "spin–orbit": -0.04}, "dissociation_energy_of_MoCpCl(CO)⁺_into_these_in_ωB97M-V_eV": 3.99}, {"dissociative ionisation": "e⁻ + MoCpCl(CO) → MoCp(CO) + Cl⁺ + 2 e⁻", "eV": {"ωB97M-V": 17.52, "PBE0-D3(BJ)": 17.46, "r²SCAN-D4": 17.67, "B2GP-PLYP-D3(BJ)": 17.31, "CCSD(T)": 17.36}, "agreement": "They agree on its sign, and span 0.36 eV (2% of ωB97M-V's).", "of_which_eV": {"zero-point": -0.04, "spin–orbit": -0.02}, "dissociation_energy_of_MoCpCl(CO)⁺_into_these_in_ωB97M-V_eV": 10.62}, {"dissociative attachment": "e⁻ + MoCpCl(CO) → MoCp(CO)⁻ + Cl", "eV": {"ωB97M-V": 3.76, "PBE0-D3(BJ)": 3.72, "r²SCAN-D4": 3.73, "B2GP-PLYP-D3(BJ)": 3.78, "CCSD(T)": 3.67}, "agreement": "They agree on its sign, and span 0.11 eV (3% of ωB97M-V's).", "of_which_eV": {"zero-point": -0.1, "spin–orbit": -0.04}, "dissociation_energy_of_MoCpCl(CO)⁻_into_these_in_ωB97M-V_eV": 5.23}, {"dissociative attachment": "e⁻ + MoCpCl(CO) → MoCp(CO) + Cl⁻", "eV": {"ωB97M-V": 0.94, "PBE0-D3(BJ)": 0.97, "r²SCAN-D4": 1.07, "B2GP-PLYP-D3(BJ)": 0.92, "CCSD(T)": 0.94}, "agreement": "They agree on its sign, and span 0.15 eV (16% of ωB97M-V's).", "of_which_eV": {"zero-point": -0.04, "spin–orbit": -0.01}, "dissociation_energy_of_MoCpCl(CO)⁻_into_these_in_ωB97M-V_eV": 2.41}, {"ion pair": "e⁻ + MoCpCl(CO) → MoCp(CO)⁺ + Cl⁻ + e⁻", "eV": {"ωB97M-V": 7.3, "PBE0-D3(BJ)": 7.38, "r²SCAN-D4": 7.52, "B2GP-PLYP-D3(BJ)": 7.4, "CCSD(T)": 7.44}, "agreement": "They agree on its sign, and span 0.22 eV (3% of ωB97M-V's).", "of_which_eV": {"zero-point": -0.03, "spin–orbit": 0.0}}]}, {"parts": [{"species": "MoCpCl", "name": "chloro(cyclopentadienyl)molybdenum", "spins": {"MoCpCl": "triplet", "MoCpCl⁺": "quartet", "MoCpCl⁻": "doublet"}, "in_ωB97M-V_eV": {"adiabatic ionisation energy": 6.64, "adiabatic electron affinity": 0.92}}, {"species": "CO", "name": "carbon monoxide", "spins": {"CO": "singlet", "CO⁺": "doublet"}, "in_ωB97M-V_eV": {"adiabatic ionisation energy": 14.21}, "notes": ["No form of CO⁻ was found that holds its electron and lies less than 1 eV above CO, in ωB97X-D3(BJ) and without zero-point energy."]}], "thresholds": [{"bond dissociation energy at 0 K": "MoCpCl(CO) → MoCpCl + CO", "eV": {"ωB97M-V": 1.26, "PBE0-D3(BJ)": 1.56, "r²SCAN-D4": 1.75, "B2GP-PLYP-D3(BJ)": 1.46, "CCSD(T)": 1.34}, "agreement": "They agree on its sign, and span 0.49 eV (39% of ωB97M-V's).", "of_which_eV": {"zero-point": -0.11, "spin–orbit": 0.0}}, {"dissociative ionisation": "e⁻ + MoCpCl(CO) → MoCpCl⁺ + CO + 2 e⁻", "eV": {"ωB97M-V": 7.9, "PBE0-D3(BJ)": 8.06, "r²SCAN-D4": 8.23, "B2GP-PLYP-D3(BJ)": 8.05, "CCSD(T)": 7.96}, "agreement": "They agree on its sign, and span 0.33 eV (4% of ωB97M-V's).", "of_which_eV": {"zero-point": -0.06, "spin–orbit": 0.0}, "dissociation_energy_of_MoCpCl(CO)⁺_into_these_in_ωB97M-V_eV": 1.0}, {"dissociative ionisation": "e⁻ + MoCpCl(CO) → MoCpCl + CO⁺ + 2 e⁻", "eV": {"ωB97M-V": 15.47, "PBE0-D3(BJ)": 15.54, "r²SCAN-D4": 15.59, "B2GP-PLYP-D3(BJ)": 15.48, "CCSD(T)": 15.33}, "agreement": "They agree on its sign, and span 0.26 eV (2% of ωB97M-V's).", "of_which_eV": {"zero-point": -0.11, "spin–orbit": 0.0}, "dissociation_energy_of_MoCpCl(CO)⁺_into_these_in_ωB97M-V_eV": 8.58}, {"dissociative attachment": "e⁻ + MoCpCl(CO) → MoCpCl⁻ + CO", "eV": {"ωB97M-V": 0.34, "PBE0-D3(BJ)": 0.82, "r²SCAN-D4": 1.01, "B2GP-PLYP-D3(BJ)": 0.47, "CCSD(T)": 0.32}, "agreement": "They agree on its sign, and span 0.69 eV (203% of ωB97M-V's).", "of_which_eV": {"zero-point": -0.16, "spin–orbit": -0.01}, "dissociation_energy_of_MoCpCl(CO)⁻_into_these_in_ωB97M-V_eV": 1.81}, {"ion pair": "e⁻ + MoCpCl(CO) → MoCpCl⁻ + CO⁺ + e⁻", "eV": {"ωB97M-V": 14.55, "PBE0-D3(BJ)": 14.8, "r²SCAN-D4": 14.84, "B2GP-PLYP-D3(BJ)": 14.49, "CCSD(T)": 14.32}, "agreement": "They agree on its sign, and span 0.52 eV (4% of ωB97M-V's).", "of_which_eV": {"zero-point": -0.15, "spin–orbit": -0.01}}]}], "notes": ["In ωB97M-V the lowest dissociative ionisation here is e⁻ + MoCpCl(CO) → MoCpCl⁺ + CO + 2 e⁻, at 7.90 eV. It's the lowest in the other methods too.", "In ωB97M-V the lowest dissociative attachment here is e⁻ + MoCpCl(CO) → MoCpCl⁻ + CO, at 0.34 eV. It's the lowest in the other methods too."]}, "structures": [{"species": "MoCpCl(CO)", "spin": "triplet", "⟨S²⟩_in_ωB97M-V": 2.02, "spins_relaxed": ["singlet", "triplet", "quintet"], "electronic_energies_of_other_low_spins_over_this_one_eV": {"singlet": {"ωB97M-V": 0.19, "PBE0-D3(BJ)": 0.2, "r²SCAN-D4": 0.22, "B2GP-PLYP-D3(BJ)": 0.18, "note": "This is a mixture of spins (⟨S²⟩ is 0.97 in ωB97M-V), so the pure singlet's gap may differ much. It's probably about twice as large."}}, "starts_relaxed": {"by the learned potential": 126, "by DFT": 3}, "in_ωB97X-D3(BJ)": {"parts": [{"part": "Mo", "count": 1, "Hirshfeld_charge_e": 0.41, "Hirshfeld_spin": 1.54}, {"part": "Cp", "count": 1, "distances_Å": {"Mo–C": [2.262, 2.267, 2.279, 2.285, 2.335]}, "Hirshfeld_charge_e": 0.0, "Hirshfeld_spin": 0.17}, {"part": "Cl", "count": 1, "distances_Å": {"Mo–Cl": 2.306}, "Hirshfeld_charge_e": -0.3, "Hirshfeld_spin": 0.13}, {"part": "CO", "count": 1, "distances_Å": {"Mo–C": 1.985}, "Hirshfeld_charge_e": -0.11, "Hirshfeld_spin": 0.15}], "angles_degrees": {"C–Mo–Cl": [105], "C–Mo–Cp": [114], "Cl–Mo–Cp": [141]}, "zero_point_energy_eV": 2.564, "atoms_Å": "Mo 0.000 0.000 0.000; C 0.212 1.076 -1.978; C -0.702 -0.018 -2.156; C 0.025 -1.226 -1.928; C 1.383 -0.900 -1.652; C 1.487 0.519 -1.647; H -0.010 2.132 -2.118; H -1.748 0.055 -2.450; H -0.393 -2.233 -1.962; H 2.180 -1.605 -1.418; H 2.390 1.091 -1.430; Cl 0.643 -0.781 2.072; C -1.544 1.195 0.353; O -2.440 1.917 0.371"}}, {"species": "MoCpCl(CO)⁺", "spin": "doublet", "⟨S²⟩_in_ωB97M-V": 0.75, "spins_relaxed": ["doublet", "quartet"], "electronic_energies_of_other_low_spins_over_this_one_eV": {"quartet": {"ωB97M-V": 0.14, "PBE0-D3(BJ)": 0.19, "r²SCAN-D4": 0.27, "B2GP-PLYP-D3(BJ)": 0.29}}, "starts_relaxed": {"by the learned potential": 48, "by DFT": 5}, "in_ωB97X-D3(BJ)": {"parts": [{"part": "Mo", "count": 1, "Hirshfeld_charge_e": 0.58, "Hirshfeld_spin": 0.91}, {"part": "Cp", "count": 1, "distances_Å": {"Mo–C": [2.193, 2.22, 2.275, 2.328, 2.366]}, "Hirshfeld_charge_e": 0.36, "Hirshfeld_spin": 0.07}, {"part": "Cl", "count": 1, "distances_Å": {"Mo–Cl": 2.202}, "Hirshfeld_charge_e": -0.07, "Hirshfeld_spin": 0.02}, {"part": "CO", "count": 1, "distances_Å": {"Mo–C": 2.041}, "Hirshfeld_charge_e": 0.12, "Hirshfeld_spin": 0.0}], "angles_degrees": {"C–Mo–Cl": [94], "C–Mo–Cp": [101], "Cl–Mo–Cp": [164]}, "zero_point_energy_eV": 2.597, "atoms_Å": "Mo 0.000 0.000 0.000; C -0.557 0.107 -2.203; C 0.081 -1.127 -1.880; C 1.433 -0.827 -1.480; C 1.620 0.580 -1.569; C 0.407 1.149 -2.028; H -1.580 0.231 -2.558; H -0.370 -2.119 -1.948; H 2.187 -1.549 -1.160; H 2.528 1.127 -1.310; H 0.241 2.210 -2.218; Cl -0.549 -0.559 2.058; C -0.805 1.871 0.141; O -1.278 2.888 0.262"}}, {"species": "MoCpCl(CO)⁻", "spin": "doublet", "⟨S²⟩_in_ωB97M-V": 0.76, "spins_relaxed": ["doublet", "quartet"], "starts_relaxed": {"by the learned potential": 52, "by DFT": 4}, "in_ωB97X-D3(BJ)": {"parts": [{"part": "Mo", "count": 1, "Hirshfeld_charge_e": 0.3, "Hirshfeld_spin": 0.89}, {"part": "Cp", "count": 1, "distances_Å": {"Mo–C": [2.304, 2.305, 2.358, 2.358, 2.446]}, "Hirshfeld_charge_e": -0.38, "Hirshfeld_spin": 0.11}, {"part": "Cl", "count": 1, "distances_Å": {"Mo–Cl": 2.429}, "Hirshfeld_charge_e": -0.46, "Hirshfeld_spin": 0.01}, {"part": "CO", "count": 1, "distances_Å": {"Mo–C": 1.883}, "Hirshfeld_charge_e": -0.46, "Hirshfeld_spin": -0.01}], "angles_degrees": {"C–Mo–Cl": [107], "C–Mo–Cp": [121], "Cl–Mo–Cp": [133]}, "zero_point_energy_eV": 2.568, "atoms_Å": "Mo 0.000 0.000 0.000; C -2.028 -0.868 -0.666; C -1.205 -0.860 -1.836; C -0.934 0.488 -2.208; C -1.531 1.319 -1.215; C -2.233 0.498 -0.277; H -2.460 -1.744 -0.184; H -0.852 -1.747 -2.367; H -0.306 0.818 -3.035; H -1.474 2.408 -1.182; H -2.848 0.844 0.553; Cl 2.372 0.406 -0.327; C -0.221 -0.532 1.792; O -0.558 -0.883 2.876"}}], "notes_on_the_results": {"doubts": ["CCSD(T) is unsure, since its triples move it by 0.77 eV for e⁻ + MoCpCl(CO) → MoCl(CO) + Cp⁺ + 2 e⁻ (and over 0.6 eV for 2 more thresholds).", "The quartet of MoCpCl(CO)⁺ lies too close to its doublet to be sure of its spin.", "The sextet of MoCp(CO) lies too close to its doublet to be sure of its spin.", "In the reference determinant of B2GP-PLYP-D3(BJ), MoCp(CO) is a mixture of spins (⟨S²⟩ is 0.91, against 0.75 for a pure doublet), which makes B2GP-PLYP-D3(BJ) less sure.", "The triplet of MoCp(CO)⁻ lies too close to its quintet to be sure of its spin.", "The methods disagree on the spin of MoCp(CO)⁻: the singlet is lower in B2GP-PLYP-D3(BJ), by up to 0.10 eV. The relaxed MoCp(CO)⁻ is taken as the quintet in every method."]}, "run_times": ["search over shapes, conformers and spins, with the learned potential OrbMol-v2, 4 runs (4 to 14 atoms): 37 to 138 s each on 4 vCPUs (AMD EPYC, Intel Xeon).", "ωB97X-D3(BJ) relaxations of a neutral species, with its vibrations, and its single points in four functionals and with spin–orbit coupling, and its ions at that structure, its Hartree–Fock orbitals and its dipole in small fields, in PySCF, 3 runs (12 to 14 atoms): 2,558 to 3,572 s each on 8 vCPUs (AMD EPYC).", "CCSD(T) in a quadruple-zeta basis, in PySCF, 11 runs (13 to 14 atoms): 1,847 to 20,445 s each on 32 vCPUs (AMD EPYC, Intel Xeon).", "CCSD(T) in a quadruple-zeta basis, in PySCF, with no result as it passed its time limit: 21,604 s on 32 vCPUs (Intel Xeon).", "CCSD(T) in a quadruple-zeta basis, in PySCF, with no result as it passed its time limit: 21,604 s on 60 vCPUs (AMD EPYC).", "search over the ions' shapes, conformers and spins, with the learned potential OrbMol-v2, 5 runs (4 to 14 atoms): 28 to 107 s each on 4 vCPUs (AMD EPYC, Intel Xeon).", "ωB97X-D3(BJ) relaxations of a cation, with its vibrations, and its single points in four functionals and with spin–orbit coupling, in PySCF, 3 runs (12 to 14 atoms): 1,480 to 2,127 s each on 8 vCPUs (AMD EPYC).", "ωB97X-D3(BJ) relaxations of an anion, with its vibrations, and its single points in four functionals and with spin–orbit coupling, in PySCF, 3 runs (12 to 14 atoms): 2,426 to 2,587 s each on 8 vCPUs (AMD EPYC, Intel Xeon).", "ωB97X-D3(BJ) relaxations of a neutral species, with its vibrations, and its single points in four functionals and with spin–orbit coupling, and its ions at that structure, its Hartree–Fock orbitals and its dipole in small fields, in PySCF, 4 runs (1 to 10 atoms): 20 to 897 s each on 4 vCPUs (AMD EPYC).", "CCSD(T) in a quadruple-zeta basis, in PySCF, 9 runs (4 to 10 atoms): 145 to 1,026 s each on 8 vCPUs (AMD EPYC, Intel Xeon).", "ωB97X-D3(BJ) relaxations of a cation, with its vibrations, and its single points in four functionals and with spin–orbit coupling, in PySCF, 4 runs (1 to 10 atoms): 14 to 537 s each on 4 vCPUs (AMD EPYC).", "ωB97X-D3(BJ) relaxations of an anion, with its vibrations, and its single points in four functionals and with spin–orbit coupling, in PySCF, 3 runs (1 to 10 atoms): 13 to 824 s each on 4 vCPUs (AMD EPYC).", "CCSD(T) in a quadruple-zeta basis, in PySCF, 5 runs (1 to 2 atoms): 6 to 11 s each on 4 vCPUs (AMD EPYC).", "CCSD(T) in a quadruple-zeta basis, in PySCF, 6 runs (12 atoms): 2,854 to 6,914 s each on 16 vCPUs (AMD EPYC, Intel Xeon).", "ωB97X-D3(BJ) relaxations of an anion, in PySCF (2 atoms): 14 s on 4 vCPUs (AMD EPYC)."]}